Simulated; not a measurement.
{"formula": "La3Pt2Ga4", "space_group": "C2/m", "property": "optical response and colour of a metal", "method": {"name": "r²SCAN", "program": "dft", "known_error": "In our tests on 21 metals, its reflectance near 633 nm missed the measured one by 4 percentage points in the median, but by 19 to 28 in copper, TiN and AuAl₂, and in an earlier test by 38 in VN."}, "notes": ["The spectrum is that of independent particles, without local fields or spin–orbit coupling. The free electrons' damping isn't calculated, but taken as 0.1 eV. The transitions between bands are smeared by 0.1 eV, and their lifetimes, which would smooth peaks and dips, are left out.", "A reflectance is a flat surface's at normal incidence, and the colour is that of its mirror reflection in daylight. They and ε are means over polarisations. The film is free-standing and has that mean ε, and the sunlight is AM1.5G. The sphere is far smaller than the wavelength, and a value for a range is a mean over photon energy.", "r²SCAN misplaces the f levels of La, so the transitions from or to them are unreliable.", "The lowest plasmon is taken as the first energy at which ε₁ rises through zero with an ε₂ under 2, or under 5 if that zero is sharp. The strongest peak of energy loss can lie far higher. Over 8 eV ε₁ often grazes zero, so the plasmon can be many eV wide, and another zero could have counted. Its energy hasn't been tested against measurement."], "values": {"unscreened_plasma_energy_of_free_electrons_eV": 2.68, "least_unscreened_plasma_energy_over_polarisations_eV": 1.89, "polarisation_of_plasmon_and_onset": "in the direction in which the crystal conducts best", "lowest_plasmon_eV": 12.93, "interband_onset_eV": null, "reflectance_percent": {"450 nm": 50, "550 nm": 54, "633 nm": 56, "650 nm": 57}, "permittivity_at_633_nm": {"ε1": -2.6, "ε2": 20}, "interband_ε2": {"0.5 eV": 43, "0.75 eV": 37, "1 eV": 39, "1.25 eV": 35, "1.5 eV": 29, "2 eV": 19, "3 eV": 12, "5 eV": 9.4}, "plasmonic_quality_−ε1/ε2_at_633_nm": 0.13, "colour_CIELAB": {"L*": 78, "a*": 0, "b*": 5, "C*": 5}, "sunlight_absorbed_by_an_opaque_piece_percent": 43, "daylight_through_a_10_nm_film_percent": 26, "width_of_hyperbolic_range_eV": 0.0, "absorption_of_a_small_sphere_in_water_um2_per_um3": {"400 to 700 nm": 17, "700 to 1350 nm": 4.5}, "mean_interband_ε2_from_800_to_2500_nm": 36}, "structure": {"cell": {"a": 11.264, "b": 4.432, "c": 8.72, "beta": 110.53}, "sites": [["La", "2a", 0, 0, 0], ["La", "4i", 0.321, 0, 0.3571], ["Pt", "4i", 0.3961, 0, 0.7294], ["Ga", "4i", 0.0196, 0, 0.3568], ["Ga", "4i", 0.2547, 0, 0.9158]], "relaxed_in": "r²SCAN", "starting_structure": "a calculated one from the Alexandria database"}, "ground_state": {"method": "r²SCAN", "program": "dft", "energy_above_hull_meV_per_atom": 12, "magnetic_order": "none"}, "notes_on_the_results": {"notes": ["The free electrons' plasma energy is 2.68 eV (3.5 along b, 2.4 at 19° from a and 1.9 at 40° from c). The plasmon is given for light polarised in the direction in which the crystal conducts best. That polarisation's ε₁ first rises through zero at 0.71 eV, but with an ε₂ of 36 that is too damped to count as a plasmon. The lowest zero that is sharp, or has little loss, is the plasmon at 12.93 eV.", "For light polarised in the direction in which the crystal conducts best, the ε₂ of the transitions between bands is already over 1 at 0.3 eV, the lowest energy that is looked at, so no onset is given. A clear window, in which it stays under 1 just above the plasmon, is looked for only where the plasmon lies under 5 eV.", "At 633 nm, by axis, ε is −7.6 + 23i at 44° from a, −4.9 + 19i along b and 4.6 + 17i at 24° from c. Depending on the polarisation, the reflectance runs from 47 to 63%, a contrast of 16 points.", "The absorption of a small sphere of it in water has no strong, clear peak between 0.5 and 5 eV, but rises to 57 μm² per μm³ by 5 eV. The sphere's plasmon needs ε₁ near −3.5 and a small ε₂.", "From 1.31 eV to 4.32 eV, ε₁ is negative for one polarisation and positive for another, and that is the widest of several such stretches. But to count as hyperbolic it has to be larger in size than ε₂ in both, and no such range is 0.05 eV wide. Within that stretch it comes nearest at 2.12 eV, where ε is −7.6 + 19i at 43° from a and 6.0 + 17i at 22° from c."]}, "run_times": {"this_property": ["r²SCAN single point with independent-particle optics (9 atoms, 288 k-points, 165 bands, k·p interpolation between the k-points): 3.4 min on 4 vCPUs (AMD EPYC)."]}}